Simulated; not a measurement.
{"formula": "PtSiSb", "space_group": "Pbca", "property": "point defect", "of": {"defect": "Si vacancy"}, "method": {"name": "HSE06 supercell at one k-point, with the atoms held where r²SCAN left them after a search in PBEsol, and corrected for its size", "program": "VASP 6.6.1, with our DFT code for the band gap and the permittivities, our DFT code for the step to the valence-band top, and pydefect 0.10.1 for the correction", "known_error": "This sort of defect wasn't checked systematically, but donors' levels deeper than 0.1 eV were 0.3 eV from measured ones on average, and anion vacancies' 0.5 eV. Any check of this hybrid's levels against measurement, here or in the notes, used r²SCAN's step from the supercell's highest filled level to the valence-band top. None was repeated with the hybrid's own step, which is used here. That step is calculated in our DFT code, and is taken to be the same in VASP."}, "caution": "Some of these results are doubtful; see the notes after them.", "structure": {"cell": {"a": 6.358, "b": 6.375, "c": 11.552}, "sites": [["Pt", "8c", 0.0114, 0.1188, 0.1064], ["Si", "8c", 0.1449, 0.7344, 0.5739], ["Sb", "8c", 0.1161, 0.0066, 0.3271]], "relaxed_in": "r²SCAN", "starting_structure": "a measured one from the Crystallography Open Database"}, "values": {"host_band_gap_eV": 0.38, "stable_charges": [0, -1], "further_charges_may_be_stable": true, "transition_levels": [{"charges": "0/-1", "above_valence_band_eV": 0.22, "below_conduction_band_eV": 0.16}]}, "ground_state": {"method": "r²SCAN", "program": "our DFT code", "energy_above_hull_meV_per_atom": 0, "magnetic_order": "none"}, "notes_on_the_results": {"notes": ["Charges from +2 to −2 were calculated, in a supercell of 96 atoms whose images lie 12.8 Å apart. There, at one mean-value k-point, away from Γ, VASP relaxed ten defect structures with PBEsol, and then, with r²SCAN, the best at each charge that the defect held. A relaxation stops, often at its first step in the second functional, once it is predicted to gain under 4 meV more in the first or 8 meV in the second, and that gain is counted. One that runs out of steps may have up to 50 meV left. The size correction (after Kumagai and Oba) uses a static permittivity of 27 to 30 by axis, from our DFT code's perturbation theory with r²SCAN. That functional gives this crystal a direct gap of only 0.39 eV, so the permittivity is a rough one, from a coarse k-mesh that avoids the points of high symmetry.", "VASP then ran HSE06 on three of the defect's structures and on the perfect cell, with the atoms held. Those are the states that were stable in r²SCAN or might become so, and the hybrid hasn't tested any other charge. The valence-band top is the perfect cell's highest level, moved by HSE06's own step from its k-point to the true top, and the gap of 0.4 eV is HSE06's by our DFT code. These values leave out spin–orbit coupling, which widens the ground state's gap by 0.02 eV. The step from the perfect cell's highest filled level to the valence-band top is 0.26 eV, by two HSE06 runs in our DFT code on r²SCAN's structures: the perfect supercell at its one k-point, and the crystal's own cell on a k-mesh. Having only one k-point shifts that level, usually downwards through the exact exchange, and counting the step from it cancels that error.", "A charge of −2 isn't counted, since its last carriers may belong to the host, and stay near the defect only in so small a cell. But it may be a real state of the defect.", "As the Fermi level rises through the gap, the defect's charge seems to go from 0 to −1, then −2. (0/−1) lies 0.22 eV above the valence-band top and 0.16 eV below the conduction-band bottom. (−1/−2) isn't settled, and came out 0.38 eV above the valence-band top and 0.00 eV below the conduction-band bottom. No positive state was found to be stable in the gap.", "Counting from the valence-band top, the study from r²SCAN's energies, in the same gap, has (0/−1) at 0.33 eV.", "At a charge of 0, its 3 nearest Pt (at first 2.41 to 2.44 Å away) move about 0.15 Å outwards, and its nearest Sb (at first 2.61 Å away) moves about 0.4 Å inwards. At a charge of −1, with one unpaired electron and 47% of the atoms' spin on two Pt and three Sb, its 3 nearest Pt (at first 2.41 to 2.44 Å away) move about 0.15 Å outwards, and its nearest Sb (at first 2.61 Å away) moves about 0.4 Å inwards. At a charge of −2, its 3 nearest Pt (at first 2.41 to 2.44 Å away) move about 0.15 Å outwards, and its nearest Sb (at first 2.61 Å away) moves about 0.45 Å inwards.", "That near the conduction-band bottom, and at so high a charge, (−1/−2) may not lie in the gap at all, given the error of the correction for the cell's size.", "The remaining notes are on the crystal's structure and ground state.", "The ground state's band edges weren't searched for again with spin–orbit coupling, so its gap with that may be too wide.", "Without spin–orbit coupling, a narrow gap in r²SCAN of a compound of Sb, Te, Hg or Tl can be too wide as well as too narrow."]}, "run_times": {"this_property": ["Our DFT code, r²SCAN single point (24 atoms, 18 k-points): 10 s on 4 vCPUs (AMD EPYC).", "Our DFT code, HSE06 single point with band energies, 3 runs (24 atoms, 54 k-points): from 5.7 min (bands at 14 k-points) to 9.5 min (bands at 15 k-points) on 32 vCPUs (AMD EPYC), summing to 22 min.", "Our DFT code, r²SCAN single point with band energies (24 atoms, 75 k-points, bands at 4 k-points): 38 s on 4 vCPUs (AMD EPYC).", "Our DFT code, r²SCAN DFPT permittivity and Born charges with their ground state (24 atoms, 18 k-points): 25 min on 4 vCPUs (AMD EPYC).", "Our DFT code, r²SCAN DFPT Γ-point phonons with their ground state (24 atoms, 18 k-points): 31 min on 16 vCPUs (AMD EPYC).", "pydefect, finite-size charge corrections, 12 runs: 2 to 3 s each on 4 vCPUs, summing to 32 s.", "Our DFT code, HSE06 single point of the perfect supercell for the step to the valence-band top (96 atoms, 1 k-point): 72 s on 16 vCPUs (Intel Xeon).", "Our DFT code, HSE06 single point with band edges for the step to the valence-band top (24 atoms, 48 k-points): 58 s on 16 vCPUs (Intel Xeon).", "Its runs, timed or not, include those on the perfect crystal, and the semilocal search for the defect's structures."]}}